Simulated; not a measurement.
{"material": "amorphous SiO₂/largely crystalline HfO₂ with an oxide layer of 75% Ta and 25% In", "family": "dipole layers between amorphous silica and largely crystalline hafnia", "design": {"dopant": "In", "codopant": "Ta", "share": 75}, "added_cations_1e14_per_cm2": {"In": 1.81, "Ta": 5.44}, "method": "Learned potentials made this structure. NEP89 quenched the two films, and PET-MAD relaxed them, and then, with every mass set to 25 u, melted the middle of the stack at 5000 K, held it at 3200 K for 4.5 ps, cooled it to 1400 K in 9 ps and then to 100 K, and relaxed it. r²SCAN at 500 eV (PAW, Γ point, dipole correction) then relaxed it for up to 12 steps, towards 0.12 eV/Å. Atoms tagged 0 stayed where the potentials put them, and those tagged 2 moved as one body. The undoped stacks' and crystalline oxides' values were calculated beforehand in the DFT code, with the same PAW files. A threshold shift is the vacuum step of a blank, which is the same stack with a layer of HfO₂, less this stack's.", "check_against_measurements": "This method missed its check: for six elements, differences between mean shifts were 0.32 V off, where 0.25 was allowed and predicting no change gives 0.44. That supports a large change's direction, and not its size. The other quantities are unchecked. No measured shift was compared for In.", "limits": "There is no silicon channel, gate metal or fixed charge, and the layer was put at the interface by hand. The potentials have no explicit long-range electrostatics. PET-MAD's energies favour large dipoles more than r²SCAN's do, so it probably exaggerates differences between layers. The slab's free faces can set its gap. The melt's height is fixed by an assumed volume for each oxide, which the added thickness mostly repeats.", "note": "This is one small glass. Its step scatters from glass to glass by 0.6 to 1.2 V, depending on the layer, so only the mean of many is a prediction. A state's shares are as the DFT code divides it among the atoms, and another division would give other shares.", "zero_of_the_shifts": "The blank only adds HfO₂ to HfO₂, which should shift nothing, yet its vacuum step lies 0.26 ± 0.05 V from that of the stack with no layer, for an unknown cause. So the zero of these shifts is unsure by about that much, and those from the blank were mostly more negative than the measured ones. This layer's mean shift is negative from the blank and positive from the stack with no layer, so the calculation doesn't show which way it moves a threshold.", "threshold_shift_of_all_cells_V": {"mean": -0.148, "standard_error": 0.063, "cells": 125, "mean_from_the_stack_with_no_layer": 0.108}, "r2SCAN": {"vacuum_step_hafnia_less_silica_eV": -1.266, "slab_gap_eV": 3.268, "highest_filled_state_shares": {"O": 0.95, "Si": 0.0, "Hf": 0.04, "Ta": 0.0, "In": 0.01}, "lowest_empty_state_shares": {"O": 0.36, "Si": 0.01, "Hf": 0.06, "Ta": 0.53, "In": 0.04}, "threshold_shift_V": 0.037, "largest_force_left_eV_per_angstrom": 0.084, "dopants": {"In": {"effective_coordination_number": 4.73, "oxygen_bond_angstrom": 2.109, "share_of_its_oxygens_on_Si": 0.12, "share_of_its_oxygens_on_Hf": 0.25}, "Ta": {"effective_coordination_number": 4.91, "oxygen_bond_angstrom": 1.936, "share_of_its_oxygens_on_Si": 0.17, "share_of_its_oxygens_on_Hf": 0.67}}, "Si_O_Si_bridges": 45, "oxygens_on_one_Si": 6, "O_O_bonds": 0}, "structure_from_the_learned_potentials": {"cell_angstrom": [10.5, 10.5, 30.0], "elements": "O Si O O Si Si O O O O O Si O Si O Si O O Si O O O O Si Si O Si O Si O Si O O O Si Si O O Si O O O Si O Si O Si Si Si O O O Si Si O O O Si O O O O O O O Si O O O O O O O O O Hf Hf O O O O O O O O Hf O O O O O O O Hf O O O O O O Hf Hf O O O O Hf O Hf Hf O O O Hf Hf O O O O Hf O O O Hf O Hf O O O Hf Hf Hf O Hf O Hf O Hf Hf Hf Hf O O Hf Ta O Ta Ta O O O O O O O O In O O Ta O O O Ta O In O O O Ta", "tags": "10000011001001100010110110111100101010111001000100110000111000100000101021221112222212211222121221111221111112211112122111212222222222111122111111111111111111111111111111", "positions_angstrom": [[8.526, 9.346, 9.767], [5.124, 1.172, 6.398], [5.323, 3.706, 8.736], [8.865, 1.651, 6.101], [7.66, 2.62, 6.62], [10.136, 1.412, 7.071], [8.924, 2.406, 14.738], [3.554, 0.533, 10.716], [8.237, 4.099, 6.368], [4.528, 6.225, 8.742], [10.122, 9.317, 11.899], [8.641, 9.618, 8.228], [7.549, 8.554, 5.376], [2.986, 1.227, 12.12], [2.493, 2.742, 11.854], [0.167, 6.698, 8.762], [8.772, 8.165, 7.526], [3.753, 8.69, 9.203], [2.912, 10.001, 9.598], [9.89, 0.076, 7.95], [0.457, 3.615, 10.406], [3.976, 1.315, 13.374], [0.75, 8.021, 7.966], [9.773, 7.737, 11.668], [0.764, 10.27, 11.283], [2.434, 0.303, 8.262], [7.363, 8.818, 10.769], [8.13, 7.721, 11.701], [1.931, 3.989, 11.028], [3.126, 4.347, 10.008], [5.025, 7.752, 8.787], [9.002, 6.321, 5.558], [6.117, 1.841, 10.452], [10.246, 2.674, 8.1], [9.585, 3.848, 14.981], [6.013, 2.256, 8.933], [0.437, 1.008, 10.278], [3.163, 4.462, 7.339], [10.159, 2.339, 9.792], [1.736, 5.215, 12.079], [7.102, 10.238, 11.523], [3.552, 1.296, 6.018], [1.809, 5.321, 7.037], [1.869, 2.092, 16.075], [9.44, 5.14, 6.586], [1.423, 5.681, 8.59], [2.34, 0.419, 6.652], [0.794, 5.61, 13.337], [8.935, 7.883, 5.918], [7.305, 10.165, 7.504], [1.655, 9.308, 10.348], [10.218, 4.411, 13.598], [4.047, 4.688, 8.731], [1.264, 8.144, 6.417], [5.156, 1.198, 8.036], [0.493, 4.634, 6.316], [6.162, 8.106, 9.943], [7.407, 1.331, 11.276], [7.302, 1.989, 12.73], [9.471, 5.82, 8.064], [0.996, 1.225, 6.246], [10.416, 8.448, 5.513], [10.455, 6.953, 12.909], [2.024, 6.709, 6.17], [6.22, 2.295, 5.908], [6.49, 9.203, 6.455], [7.465, 2.416, 8.224], [5.609, 8.139, 7.311], [10.286, 7.074, 10.277], [2.268, 9.375, 6.13], [8.704, 1.988, 10.508], [5.518, 10.246, 5.721], [4.431, 4.981, 24.574], [7.773, 6.811, 19.81], [6.915, 10.23, 22.806], [8.39, 3.23, 24.193], [0.291, 8.604, 15.78], [5.482, 1.534, 21.013], [2.012, 10.353, 17.944], [1.665, 3.227, 22.807], [4.433, 8.479, 24.57], [6.912, 3.231, 22.81], [9.637, 3.239, 22.606], [4.433, 1.48, 24.57], [6.637, 5.59, 17.465], [5.8, 4.981, 23.1], [4.39, 10.232, 22.613], [10.318, 8.487, 17.764], [10.043, 0.143, 18.854], [1.665, 6.727, 22.809], [1.991, 1.475, 24.62], [9.685, 1.482, 24.559], [5.484, 8.564, 20.956], [0.552, 4.978, 23.092], [5.167, 3.94, 18.703], [7.245, 8.481, 24.621], [1.99, 4.975, 24.622], [0.39, 1.306, 21.052], [10.335, 8.568, 20.749], [5.187, 9.854, 18.704], [4.326, 3.275, 20.516], [0.555, 8.476, 23.09], [4.386, 6.732, 22.615], [5.862, 4.723, 21.017], [2.858, 9.021, 20.409], [8.82, 4.492, 19.636], [7.912, 6.554, 16.189], [3.166, 4.893, 20.626], [6.373, 8.22, 19.189], [0.555, 1.476, 23.089], [7.246, 1.479, 24.62], [4.447, 9.693, 15.797], [9.39, 9.963, 15.85], [9.117, 0.166, 20.662], [6.984, 5.0, 19.434], [1.991, 8.478, 24.621], [7.502, 0.766, 17.361], [6.914, 6.73, 22.811], [1.668, 10.228, 22.804], [9.988, 6.421, 20.085], [10.322, 5.936, 18.119], [6.78, 6.924, 14.708], [9.684, 4.982, 24.566], [10.135, 3.067, 20.343], [9.685, 8.479, 24.561], [8.391, 6.728, 24.194], [4.385, 3.236, 22.615], [9.638, 6.731, 22.605], [7.243, 4.98, 24.624], [3.136, 3.226, 24.199], [8.391, 10.229, 24.191], [5.802, 1.48, 23.099], [9.641, 10.231, 22.605], [3.137, 10.226, 24.197], [0.378, 4.93, 21.003], [5.15, 5.929, 14.423], [3.272, 1.646, 19.726], [3.389, 6.829, 20.579], [3.137, 6.726, 24.199], [5.803, 8.481, 23.098], [4.336, 10.431, 20.44], [7.836, 9.551, 19.544], [2.609, 5.032, 17.571], [1.141, 9.026, 19.248], [7.083, 2.956, 14.286], [3.991, 7.415, 13.789], [8.71, 9.911, 17.635], [1.015, 5.701, 16.716], [0.109, 4.115, 16.182], [7.515, 8.29, 17.302], [9.871, 6.83, 15.67], [4.06, 1.918, 17.236], [1.956, 7.546, 16.65], [1.638, 0.382, 12.49], [4.732, 6.696, 19.021], [4.503, 4.377, 15.718], [3.711, 2.277, 15.14], [1.835, 9.173, 14.672], [5.93, 1.973, 15.307], [2.176, 1.696, 17.883], [1.554, 7.021, 19.679], [0.875, 2.761, 18.754], [8.456, 1.944, 20.374], [3.356, 8.308, 15.336], [6.036, 4.349, 13.538], [5.539, 0.522, 16.981], [1.629, 5.814, 14.716], [4.502, 6.834, 16.268], [8.122, 4.589, 15.302], [4.488, 5.253, 17.439]]}, "structure_after_r2SCAN": {"cell_angstrom": [10.5, 10.5, 30.0], "elements": "O Si O O Si Si O O O O O Si O Si O Si O O Si O O O O Si Si O Si O Si O Si O O O Si Si O O Si O O O Si O Si O Si Si Si O O O Si Si O O O Si O O O O O O O Si O O O O O O O O O Hf Hf O O O O O O O O Hf O O O O O O O Hf O O O O O O Hf Hf O O O O Hf O Hf Hf O O O Hf Hf O O O O Hf O O O Hf O Hf O O O Hf Hf Hf O Hf O Hf O Hf Hf Hf Hf O O Hf Ta O Ta Ta O O O O O O O O In O O Ta O O O Ta O In O O O Ta", "tags": "10000011001001100010110110111100101010111001000100110000111000100000101021221112222212211222121221111221111112211112122111212222222222111122111111111111111111111111111111", "positions_angstrom": [[8.542, 9.32, 9.763], [5.124, 1.172, 6.398], [5.323, 3.706, 8.736], [8.865, 1.651, 6.101], [7.66, 2.62, 6.62], [10.136, 1.412, 7.071], [9.094, 2.224, 14.684], [3.558, 0.528, 10.702], [8.237, 4.099, 6.368], [4.528, 6.225, 8.742], [10.143, 9.286, 11.915], [8.641, 9.618, 8.228], [7.549, 8.554, 5.376], [3.01, 1.207, 12.116], [2.512, 2.725, 11.87], [0.167, 6.698, 8.762], [8.772, 8.165, 7.526], [3.753, 8.69, 9.203], [2.908, 9.996, 9.596], [9.89, 0.076, 7.95], [0.474, 3.586, 10.406], [4.036, 1.268, 13.34], [0.75, 8.021, 7.966], [9.78, 7.712, 11.676], [0.778, 10.251, 11.301], [2.434, 0.303, 8.262], [7.369, 8.779, 10.747], [8.137, 7.704, 11.7], [1.945, 3.963, 11.03], [3.135, 4.328, 10.006], [5.025, 7.752, 8.787], [9.002, 6.321, 5.558], [6.131, 1.868, 10.461], [10.246, 2.674, 8.1], [9.726, 3.672, 14.955], [6.013, 2.256, 8.933], [0.446, 0.986, 10.295], [3.163, 4.462, 7.339], [10.171, 2.313, 9.792], [1.747, 5.203, 12.057], [7.052, 10.2, 11.456], [3.552, 1.296, 6.018], [1.809, 5.321, 7.037], [1.956, 1.881, 16.068], [9.44, 5.14, 6.586], [1.423, 5.681, 8.59], [2.34, 0.419, 6.652], [0.814, 5.568, 13.328], [8.935, 7.883, 5.918], [7.305, 10.165, 7.504], [1.662, 9.295, 10.354], [10.268, 4.34, 13.579], [4.047, 4.688, 8.731], [1.264, 8.144, 6.417], [5.156, 1.198, 8.036], [0.493, 4.634, 6.316], [6.173, 8.055, 9.931], [7.415, 1.285, 11.247], [7.395, 1.839, 12.739], [9.471, 5.82, 8.064], [0.996, 1.225, 6.246], [10.416, 8.448, 5.513], [10.443, 6.896, 12.908], [2.024, 6.709, 6.17], [6.22, 2.295, 5.908], [6.49, 9.203, 6.455], [7.465, 2.416, 8.224], [5.609, 8.139, 7.311], [10.283, 7.059, 10.278], [2.268, 9.375, 6.13], [8.708, 1.947, 10.476], [5.518, 10.246, 5.721], [4.443, 4.71, 24.566], [7.81, 6.524, 19.816], [6.928, 9.959, 22.798], [8.403, 2.959, 24.185], [0.38, 8.467, 15.759], [5.502, 1.264, 21.006], [1.998, 10.114, 17.89], [1.678, 2.956, 22.8], [4.446, 8.208, 24.563], [6.925, 2.96, 22.803], [9.65, 2.968, 22.598], [4.446, 1.209, 24.563], [6.688, 5.384, 17.485], [5.813, 4.71, 23.093], [4.403, 9.961, 22.606], [10.376, 8.271, 17.74], [10.066, -0.114, 18.881], [1.678, 6.456, 22.802], [2.003, 1.204, 24.613], [9.698, 1.211, 24.552], [5.517, 8.298, 20.942], [0.564, 4.706, 23.085], [5.203, 3.698, 18.684], [7.257, 8.21, 24.614], [2.002, 4.704, 24.615], [0.413, 1.032, 21.043], [10.365, 8.298, 20.742], [5.225, 9.571, 18.679], [4.369, 3.015, 20.501], [0.568, 8.205, 23.082], [4.399, 6.461, 22.607], [5.909, 4.434, 21.003], [2.884, 8.766, 20.392], [8.878, 4.205, 19.56], [8.047, 6.314, 16.252], [3.202, 4.63, 20.625], [6.415, 7.944, 19.181], [0.568, 1.205, 23.082], [7.258, 1.208, 24.613], [4.53, 9.454, 15.751], [9.448, 9.784, 15.866], [9.118, -0.1, 20.675], [7.042, 4.708, 19.42], [2.003, 8.207, 24.613], [7.555, 0.544, 17.42], [6.927, 6.459, 22.803], [1.68, 9.956, 22.796], [10.02, 6.157, 20.046], [10.269, 5.732, 18.039], [6.924, 6.706, 14.779], [9.696, 4.711, 24.559], [10.166, 2.797, 20.335], [9.698, 8.208, 24.554], [8.404, 6.457, 24.186], [4.398, 2.964, 22.608], [9.651, 6.46, 22.597], [7.256, 4.709, 24.616], [3.148, 2.955, 24.192], [8.404, 9.957, 24.183], [5.815, 1.208, 23.091], [9.654, 9.96, 22.597], [3.15, 9.955, 24.189], [0.388, 4.668, 20.987], [5.291, 5.734, 14.434], [3.321, 1.373, 19.693], [3.394, 6.565, 20.57], [3.15, 6.455, 24.192], [5.816, 8.209, 23.091], [4.386, 10.156, 20.423], [7.858, 9.279, 19.559], [2.666, 4.867, 17.557], [1.165, 8.791, 19.249], [7.217, 2.749, 14.331], [4.139, 7.188, 13.756], [8.751, 9.666, 17.642], [1.078, 5.571, 16.707], [0.298, 3.949, 16.109], [7.579, 8.054, 17.318], [9.967, 6.694, 15.65], [4.126, 1.66, 17.237], [2.042, 7.395, 16.648], [1.662, 0.363, 12.501], [4.735, 6.457, 19.01], [4.583, 4.168, 15.706], [3.823, 2.128, 15.161], [1.932, 8.951, 14.607], [6.05, 1.756, 15.334], [2.225, 1.453, 17.867], [1.571, 6.758, 19.632], [0.926, 2.514, 18.75], [8.479, 1.681, 20.379], [3.441, 8.076, 15.283], [6.212, 4.16, 13.587], [5.603, 0.269, 16.97], [1.68, 5.768, 14.693], [4.572, 6.612, 16.247], [8.265, 4.366, 15.384], [4.545, 5.041, 17.442]]}, "run_times": ["melt and quench of 2 cells with the learned potential PET-MAD, 64 runs (170 atoms): 2,376 to 5,275 s each on 4 vCPUs (AMD EPYC, Intel Xeon).", "r²SCAN relaxation, 128 runs (170 atoms): 103 to 959 s each on 16 vCPUs (AMD EPYC, Intel Xeon).", "HSE06 single point, 4 runs (170 atoms): 453 to 756 s each on 16 vCPUs (AMD EPYC, Intel Xeon)."]}